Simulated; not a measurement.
{"formula": "EuMnBi2", "space_group": "I4/mmm", "property": "relaxed structure and formation energy", "method": {"name": "r²SCAN+rVV10", "program": "our DFT code", "known_error": "On compounds with a large volume per atom in our tests, it missed measured formation enthalpies by 0.06 eV per atom and volumes by 1.7% on average. Its competing phases and elements may have used one too. Put on one zero, their energies agreed within 0.13 meV per atom in nine of ten, but about one magnetic run in fifty ended in another state."}, "notes": ["A learned potential took the relaxation's first steps, and DFT finished it. No distortion of lower symmetry was looked for, except any that an order of spins or orbitals brings, so the crystal may be unstable against one.", "The values with spin–orbit coupling rest on a further run, with no atom moved and the spins started along c. All the others leave it out. In our tests on six compounds, our DFT code and VASP differed by 0.01 eV per atom on average in the coupling's effect on the formation energy.", "The hull is built from a list of measured and predicted phases of these elements, in the same method. Most of those were relaxed by a learned potential and then loosely by DFT, which in a few left the potential's cell as it was.", "In our tests the cohesive energies of 22 transition metals missed by 0.4 eV per atom on average, and a compound carries its elements' errors in proportion.", "Without spin–orbit coupling, which lowers free atoms of Tl, Pb, Bi and Po, the cohesive energy is too high.", "A label such as Bi1 counts that element's sites, in the structure's order.", "r²SCAN can make the volume of a compound of divalent Eu 5% too small.", "r²SCAN+rVV10 can give a metal moments that are too large, or that the real one lacks, and can choose the wrong order."], "caution": "Some of these results are doubtful; see the notes after them.", "structure": {"cell": {"a": 4.522, "c": 22.105}, "sites": [["Eu", "4e", 0, 0, 0.1152], ["Mn", "4d", 0, 0.5, 0.25], ["Bi", "4c", 0, 0.5, 0], ["Bi", "4e", 0, 0, 0.3285]], "relaxed_in": "r²SCAN+rVV10", "before_relaxation": {"source": "a calculated one from the Materials Project", "space_group": "I4/mmm", "cell": {"a": 4.636, "c": 21.542}, "sites": [["Eu", "4e", 0, 0, 0.1186], ["Mn", "4d", 0, 0.5, 0.25], ["Bi", "4c", 0, 0.5, 0], ["Bi", "4e", 0, 0, 0.3283]]}}, "values": {"formation_energy_eV_per_atom": -0.594, "energy_above_hull_meV_per_atom": 5, "cohesive_energy_eV_per_atom": 3.33, "band_gap_eV": 0.0, "states_at_fermi_level_per_eV_per_atom": null, "unenhanced_sommerfeld_coefficient_mJ_per_K2_per_mol_of_atoms": null, "density_g_per_cm3": 9.18, "volume_Å3_per_atom": 28.24, "magnetic_order": "antiferromagnetic", "kind_of_order_is_decided_in_this_method": false, "net_moment_μB_per_formula_unit": 0.0, "formation_energy_with_spin_orbit_eV_per_atom": -0.577, "band_gap_with_spin_orbit_eV": 0.0, "states_at_fermi_level_with_spin_orbit_per_eV_per_atom": null, "dimensions_of_bonding": 3, "is_polar": false, "nearest_neighbours_Å": {"Mn–Bi": 2.85, "Bi–Bi": 3.2, "Eu–Bi": 3.4}, "neighbours": {"Eu": "8 Bi (4 at 3.40 and 4 at 3.43 Å) and 4 Mn at 3.74 Å [distorted cuboctahedron]", "Mn": "4 Bi at 2.85 Å, 4 Mn at 3.20 Å and 4 Eu at 3.74 Å", "Bi1": "4 Bi at 3.20 Å and 4 Eu at 3.40 Å", "Bi2": "4 Mn at 2.85 Å and 4 Eu at 3.43 Å"}, "lowest_mixture_of_other_formulas": [{"formula": "EuBi2", "space_group": "Cmcm", "share_of_atoms": 0.75, "formation_energy_eV_per_atom": -0.763, "structure_is_from": "the Materials Project"}, {"formula": "Mn", "share_of_atoms": 0.25}], "energy_above_that_mixture_meV_per_atom": -22}, "measured": ["The measured magnetic order of its Eu atoms is antiferromagnetic, with Eu's ferromagnetic planes stacked up-up-down-down along c, at 2 K, by neutron diffraction, on a single crystal (Masuda et al., arXiv:2003.03719, 2020).", "The measured magnetic order of its Mn atoms is antiferromagnetic, k = (0,0,1) for Eu and (0,0,0) for Mn, at 3 K, by neutron diffraction, on a single crystal (Zhu et al., arXiv:2003.08346, 2020).", "The measured Néel temperature of its Mn atoms is about 315 K, by magnetic susceptibility, on a single crystal (May et al., arXiv:1407.6203, 2014).", "The measured direction of the moments is along c, for both Eu and Mn moments, at 4 K, by polarised neutron diffraction, on a single crystal (Zhu et al., arXiv:2003.08346, 2020).", "A real order can be non-collinear, or repeat over a longer distance than any of the few arrangements that are calculated."], "notes_on_the_results": {"notes": ["The formation energy is relative to distorted bcc Eu (antiferromagnetic in r²SCAN+rVV10), antiferromagnetic δ-Mn (lower in r²SCAN+rVV10 than its usual form) and rhombohedral Bi.", "The crystal lies 5 meV per atom above another structure of this formula, one built by analogy in space group P4/nmm. That structure has a formation energy of −0.599 eV per atom and 28.1 Å³ per atom, and is listed with 8 atoms in its primitive cell. On its own mesh of k-points, that structure's gap is zero in r²SCAN+rVV10 (a full calculation may find another magnetic order, and a gap that differs by about 1 eV).", "The relaxed crystal is itself among the listed phases, one from the Materials Project, and the Materials Project or the COD lists a sample in its space group.", "The magnetic order is undecided, since the lowest states are too close to rank with confidence.", "In its magnetic order, a distortion strains the crystal by up to 0.6% and shifts atoms by up to 0.02 Å, which is averaged out in the structure that is given.", "It has no gap, as the valence and conduction bands overlap, by at least 0.11 eV. r²SCAN puts europium's filled 4f states too high, which often closes a gap. In that functional the crystal's electrons nearly fill whole bands, so the real one may well be a semiconductor.", "With spin–orbit coupling it has no gap, as the valence and conduction bands overlap by at least 0.02 eV. Without it there is none, as they overlap by at least 0.11 eV. The two overlaps come from different k-points, so a change in them needn't all be the coupling's.", "No value is given for the states at the Fermi level or the Sommerfeld coefficient, since the k-mesh may be too coarse for them."]}, "run_times": {"relaxation_and_ground_state": ["Our DFT code, r²SCAN+rVV10 single point, 6 runs (8 atoms, spin-polarised): from 16 s (200 k-points, light settings) to 31 s (243 k-points, light settings) on 4 vCPUs (AMD EPYC), summing to 2.3 min.", "Our DFT code, r²SCAN+rVV10 single point, 14 runs (spin-polarised): from 11 s (8 atoms, 243 k-points, light settings) to 38 s (8 atoms, 432 k-points) on 16 vCPUs (AMD EPYC), summing to 4.1 min.", "Our DFT code, r²SCAN+rVV10 relaxation, 4 runs (8 atoms, spin-polarised): from 18 s (243 k-points, 6 steps) to 35 s (243 k-points, 5 steps) on 16 vCPUs (AMD EPYC), summing to 1.8 min.", "Our DFT code, r²SCAN+rVV10 single point with band energies, 3 runs (8 atoms, 432 k-points, spin-polarised): from 30 s (bands at 60 k-points) to 54 s (bands at 204 k-points) on 16 vCPUs (AMD EPYC), summing to 2.1 min.", "Our DFT code, r²SCAN+rVV10 single point with density of states (8 atoms, 147 k-points, 1,176-point k-mesh for the density of states, spin-polarised): 68 s on 16 vCPUs (AMD EPYC).", "Our DFT code, r²SCAN+rVV10+SOC single point with density of states (8 atoms, 147 k-points, 1,176-point k-mesh for the density of states): 4.8 min on 16 vCPUs (AMD EPYC).", "Our DFT code, r²SCAN+rVV10+SOC single point with band energies, 2 runs (8 atoms, 147 k-points): 2.4 min (bands at 13 k-points) and 15 min (with a search for the band edges over many further k-points) on 16 vCPUs (AMD EPYC).", "Together these used 8.7 vCPU-hours."]}}